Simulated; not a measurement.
{"formula": "HfF4", "space_group": "C2/c", "property": "large polarons", "method": {"name": "r²SCAN, by Fröhlich's model and Feynman's solution of it, from the band masses, the Born charges and the vibrations at Γ", "program": "dft", "known_error": "In our tests on six simple semiconductors and halides, the electrons' coupling lay within 20% of the value that follows from measurements in five (listed by Devreese, arXiv:cond-mat/0004497) and was half of it in CuCl (whose measured phonon we took from memory), and holes, edges of d or f bands and compounds of Pb, Bi or Po weren't tested."}, "notes": ["Spin–orbit coupling is left out. Where an edge is made of the levels of Hf, other than s levels, it can change that carrier's mass severalfold, and the other values change with the mass.", "Masses are in electron masses, at the polar phonons' energy from each band edge, and α is the Fröhlich coupling. The model leaves out short-range forces, which can trap a carrier whatever its α.", "Here k is in the reciprocal vectors of the cell that is given.", "The remaining notes are on the crystal's structure and ground state.", "A real form can lie above another if it is made at high pressure or temperature. DFT can also misrank two forms, as r²SCAN puts rutile above anatase, and hcp Co above bcc.", "The gap of a halide in r²SCAN is typically 25 to 35% too narrow, by our tests."], "values": {"electron_frohlich_coupling": 4.91, "electron_polaron_binding_meV": 318, "electron_polaron_mass_m_e": 4.6, "hole_frohlich_coupling": 9.53, "hole_polaron_binding_meV": null, "hole_polaron_mass_m_e": null, "mean_longitudinal_polar_phonon_meV": 60}, "structure": {"cell": {"a": 11.754, "b": 9.912, "c": 7.68, "beta": 126.14}, "sites": [["Hf", "4e", 0, 0.2142, 0.25], ["Hf", "8f", 0.2054, 0.4287, 0.8333], ["F", "4c", 0.25, 0.25, 0], ["F", "4e", 0, 0.6072, 0.25], ["F", "8f", 0.1094, 0.2921, 0.5751], ["F", "8f", 0.1171, 0.0536, 0.4555], ["F", "8f", 0.1183, 0.3796, 0.2826], ["F", "8f", 0.1233, 0.1535, 0.1504], ["F", "8f", 0.212, 0.4706, 0.1063]], "relaxed_in": "r²SCAN", "starting_structure": "a measured one from the Crystallography Open Database"}, "ground_state": {"method": "r²SCAN", "program": "dft", "energy_above_hull_meV_per_atom": 6, "magnetic_order": "none"}, "notes_on_the_results": {"notes": ["ε∞ is 2.61 and ε₀ is 10.8, and 1/ε∞ − 1/ε₀, as a mean over directions, is 0.291. The longitudinal polar modes that screen most lie between 39 and 80 meV.", "Electrons, at Γ: the conductivity mass is 1.2, and α uses ⟨√m⟩² = 1.2. Summed over the polar modes, α is 4.91, and with a mean phonon of 60 meV the length √(ħ/2mω) is 7.2 Å. The polaron is bound by 318 meV, and its mass is 4.6.", "Holes, at a point near k = (0.64, 0, −0.65): the conductivity mass is 5.7, and α uses ⟨√m⟩² = 4.5. Summed over the polar modes, α is 9.53, and with a mean phonon of 60 meV the length √(ħ/2mω) is 3.7 Å. The polaron is bound by 750 meV, and its mass is 620. With the band's anisotropy, the coupling adds to the polaron's mass, to first order, as α = 11.18 would in a round band. By direction and band, the masses run from about 2.0 to 11 or more, so one mass stands for them only roughly. The polaron's binding and mass count as no value, since so strongly coupled a carrier may well trap itself and hop, which a large polaron's model doesn't describe. Many carriers would lie further from the edge than the band was followed, so the conductivity mass and the polaron's mass are rough.", "Each band within 0.12 eV of an edge is calculated out to 0.4 Å⁻¹ from it, and interpolated smoothly between the calculated directions. The conductivity mass is from the carriers' mean squared speed in those bands, by Boltzmann's weights. Their kT is set to two fifths of the phonons' energy, so that a parabolic band's current would be carried at that energy.", "For the coupling and the range of masses, a band is taken as a parabola in each direction, which understates α and the polaron's mass where it flattens further out. Where it doesn't reach the phonons' energy, the parabola is fitted where it comes nearest to that, and is rough. In the coupling, a split-off band counts by its Boltzmann factor at 300 K, or is left out if it's over 0.04 eV away and flat in some direction. A polaron's mass is the conductivity mass times the factor that Feynman's whole solution gives for the ellipsoid that best fits its band.", "The remaining notes are on the crystal's structure and ground state.", "The crystal lies 6 meV per atom above another structure of this formula, one built by analogy with a form of ZrF₄, in space group P4_2/m."]}, "run_times": {"this_property": ["r²SCAN DFPT Γ-point phonons, permittivity and Born charges with their ground state (30 atoms, 3×3×3 k-mesh, further k-points of its own for the field's response): 77 s on 16 vCPUs (AMD EPYC).", "r²SCAN single point with band energies, 2 runs (30 atoms, 3×3×3 k-mesh): 24 s (bands at 105 k-points) and 39 s (bands at 197 k-points) on 16 vCPUs (Intel Xeon).", "r²SCAN single point with band energies (30 atoms, 3×3×3 k-mesh, bands at 1 k-point): 13 s on 4 vCPUs (Intel Xeon).", "Together these used 38 vCPU-minutes."]}}